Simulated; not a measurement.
{"formula": "VTc", "space_group": "Pm-3m", "property": "plasma frequency and Fermi velocity", "method": {"name": "r²SCAN", "program": "The DFT code and BoltzTraP2 26.3.1", "known_error": "In our tests on 28 metals, its plasma frequencies missed the measured ones by 13% in the median and were mostly too high, most of all in the magnets Fe and FeSn, at 1.7 and 2.6 times the measured."}, "notes": ["BoltzTraP2 interpolated the bands from 280 irreducible k-points. The sums over the Fermi surface are at 300 K, without spin–orbit coupling. The plasma frequency is Drude's, unscreened. All electrons are taken to have one mean free path λ, which isn't calculated. Correlations that make electrons heavier are left out."], "values": {"plasma_frequency_eV": 5.44, "rms_fermi_velocity_1e5_m_per_s": 6.9, "resistivity_times_mean_free_path_1e-16_ohm_m2": 12.4}, "structure": {"cell": {"a": 3.006}, "sites": [["V", "1a", 0, 0, 0], ["Tc", "1b", 0.5, 0.5, 0.5]], "relaxed_in": "r²SCAN", "starting_structure": "a measured one from the Crystallography Open Database"}, "ground_state": {"method": "r²SCAN", "program": "dft", "energy_above_hull_meV_per_atom": 0, "magnetic_order": "none"}, "run_times": {"this_property": ["r²SCAN single point with band energies, 3 runs (2 atoms, 1,458 k-points): from 4 s (bands at 110 k-points) to 7 s (bands at 280 k-points) on 4 vCPUs (AMD EPYC), summing to 16 s.", "BoltzTraP2, band interpolation and Boltzmann transport, 2 runs (2 atoms, 5 bands): 8 s (110 irreducible k-points) and 10 s (280 irreducible k-points) on 4 vCPUs (AMD EPYC).", "Together these used 2.3 vCPU-minutes."]}}